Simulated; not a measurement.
{"series": "Selective deposition: WCl₅ [tungsten pentachloride], with no inhibitor, on two surfaces. The first is bare W(110), and the second is each member in turn", "what_changes": "the second surface", "about": "These values are gathered from the members' own records, and the series may have further members that aren't given here. A pair of members is compared in the methods that have both. The methods disagree on it if two put it in opposite orders, each by more than any stated margin, and it's otherwise too close to tell if one is within that margin. Signs are counted likewise. A percentage is null where the mean size is within the margin. Agreement between methods doesn't show that they're right.", "quantities": [{"quantity": "log₁₀ of the precursor's uptake on the first surface over that on the second, at 250 °C", "methods_and_checks": ["Plane-wave PAW DFT, on periodic slabs. Learned potentials quenched any glass and proposed the poses and paths, and r²SCAN+rVV10 refined the lowest, so it gives the structures, bond lengths and charges. The other functionals' energies are single points on those structures, with hybrids only where the slab has a gap. A lower pose or path may exist, and only a few sorts of first reaction were searched. Rates are by transition-state theory, with the precursor at 10 Pa, and some vibrations only estimated. They can't exceed the collisions, so methods that reach that limit agree whatever their barriers. The precursor's uptake is how often an empty site gains it for at least a second. Where the bound molecule stays that long, every collision is assumed to count, less any that a calculated saddle before that state turns back. Otherwise it's the collisions times the chance of its likeliest reaction that leaves its central atom there. It has a range where a product can fall back or carry that atom off, or where the whole molecule, if it ignored its neighbours, would fill most sites but leaves within a second, as the further step that uses that state up takes a second or no time. Where r²SCAN+rVV10 has a by-product leave within that second, its calculated exit is the further step, and gives no range. A method that gives a member such a range has no value for it, so the tallies leave it out, and can overstate the agreement. An H that splits off on a metal is assumed not to return. rev-vdW-DF2 and optB88-vdW are close kin, so their agreement shows little. A star marks what is bound to the surface, and ·H a molecule or ligand that has taken up a hydrogen. This method's transition states missed our check against measurements: r²SCAN+rVV10 put 18 of 19, mostly of small molecules on silicon and metals, lower against the gas than experiments do, and was off by 0.38 eV on average (76% of their mean size, or 3.7 decades in a rate at 250 °C), and rev-vdW-DF2 by 0.30 eV (59%). A second check judged r²SCAN+rVV10's mean errors by pass marks that we fixed beforehand. Its measurements are mostly of small molecules, and its desorptions mostly of weakly bound ones, near 200 K. The 55 free-energy barriers to desorption from metals were 22% off, mostly too high, which passes, but is no better than guessing one value for all (rev-vdW-DF2 was 30% off, mostly too low, and misses). Without Au and Ag r²SCAN+rVV10's error is 32%, which would miss. The 31 on bare oxides and graphite were 18% off, which passes (rev-vdW-DF2 was 29% off, and misses). The 20 prefactors of desorption were 1.5 decades off, mostly too high, which only just passes, but is no better than guessing one value for all. The 16 free-energy barriers to a first reaction on metals were 26% off, mostly too low, which misses (rev-vdW-DF2 was 26% off, mostly too low, and misses). The 14 free-energy barriers to a layer's decomposition on metals were 51% off, mostly too high, which misses, and is no better than guessing one value for all (rev-vdW-DF2 was 50% off, and misses). The worst was four times too high, in a perfect layer that left its fragments no free site, and 3 more layers gave no value. The 10 chances that a precursor reacts at a collision were 4.2 decades off, too high in 8, which misses, and is no better than guessing one value for all (rev-vdW-DF2 was 4.0 decades off, too high in 8, and misses). About half of those references are our estimates from the dose that saturates a face, whereas the calculation is for its best site. The 12 chances that H₂ or CH₄ reacts at a collision with a metal were 1.6 decades off, too high in 12, which passes (rev-vdW-DF2 was 1.0 decades off, too high in 10, and passes). The 43 full layers' densities were 27% off, which misses. On metals the outcome was right for 42 of 43 molecules that react on heating, and 18 of 27 that leave whole, which misses. Another 5 of its slowest cases hadn't ended. No rate was checked for a precursor of Mo, Ru or Hf, on a native oxide, or for any precursor on a layer. Such calculations failed our test of whether they predict a measured selectivity. A kinetic rule, which we fixed beforehand, turned their energies into a call of growth on one surface, on the other, or with no selectivity. It was right for 22 of 50 published cases (44%), where always saying “no selectivity” is right for 25. Of the 25 selective cases it got 6 and had 3 backwards, and it called 9 of the other 25 selective. Where all the functionals agreed it was right for 19 of 38. On 24 further cases it got 11, as does that same guess. This tests the slabs, the energies and that rule together, and says nothing of any one energy's accuracy. The simpler comparisons of rates that are given here weren't tested themselves, and neither they nor the methods' agreement should be read as a forecast of whether or where a film grows. Each surface is one small, ideal patch, which is taken to stay as it is. A rate is that of the most reactive site that was found, however scarce, so a face with few such sites can seem as reactive as one with many. Steps, grain boundaries, dirt, later reactions, the precursor's decomposition in the gas and the growth of nuclei are left out, so a ratio of first steps' rates isn't a film's selectivity."], "members": [{"member": "amorphous HfO₂ with 6.7 OH per nm²", "note": "By r²SCAN+rVV10, on W(110) the precursor binds by 6.1 eV and stays, and is assumed to be taken up at every collision, which is an upper limit, as any barrier on its way in is left out. On HfO₂ the precursor binds by 3.1 eV and stays, and is assumed to be taken up at every collision, which is an upper limit, as any barrier on its way in is left out. On HfO₂ the face has to rearrange to reach its bound state. Its calculated uptake is within tenfold on the two by all 3 methods. It's over 1 s⁻¹ on both by all 3 methods. Its binding on W(110) has these doubts. The search for poses also met a reacted state (WCl₅ → WCl₃* + Cl* + Cl*) at about -7.0 eV in r²SCAN+rVV10, below the bound molecule and every product on the surface that is given. No path to it is given, so the molecule may be held more firmly than these values and rates suggest. Its binding on HfO₂ has these doubts. The face has rearranged under the bound molecule, in that 1 of its Hf–O and 1 of its O–H bonds parted. The binding includes that, and no barrier to it was searched for.", "r²SCAN+rVV10": 0.0, "rev-vdW-DF2": 0.0, "optB88-vdW": 0.0}, {"member": "amorphous SiO₂ with 4.1 OH per nm²", "note": "By r²SCAN+rVV10, on W(110) the precursor binds by 6.1 eV and stays, and is assumed to be taken up at every collision, which is an upper limit, as any barrier on its way in is left out. On SiO₂ the precursor is taken up by reacting (O–H* + WCl₅ → O–WCl₄* + HCl), at about 10^4 s⁻¹. Its calculated uptake is within tenfold on the two by r²SCAN+rVV10 and optB88-vdW, but at least tenfold faster on W(110) by rev-vdW-DF2. It's over 1 s⁻¹ on both by all 3 methods. Its binding on W(110) has these doubts. The search for poses also met a reacted state (WCl₅ → WCl₃* + Cl* + Cl*) at about -7.0 eV in r²SCAN+rVV10, below the bound molecule and every product on the surface that is given. No path to it is given, so the molecule may be held more firmly than these values and rates suggest. Its reaction on SiO₂ has these doubts. Another proposed path, which might be lower, came to nothing in DFT. Its saddle is very loose, or another motion's.", "r²SCAN+rVV10": 0.1, "rev-vdW-DF2": 1.3, "optB88-vdW": 0.1}, {"member": "methylated amorphous SiO₂ (a model of SiOCH), with 2.8 Si–CH₃ and 1.4 OH per nm²", "note": "By r²SCAN+rVV10, on W(110) the precursor binds by 6.1 eV and stays, and is assumed to be taken up at every collision, which is an upper limit, as any barrier on its way in is left out. On SiOCH the precursor is taken up by reacting (O–H* + WCl₅ → O–WCl₄* + HCl), at about 10^2 s⁻¹. Its calculated uptake is at least tenfold faster on W(110) by all 3 methods. It's over 1 s⁻¹ on both by all 3 methods. Its binding on W(110) has these doubts. The search for poses also met a reacted state (WCl₅ → WCl₃* + Cl* + Cl*) at about -7.0 eV in r²SCAN+rVV10, below the bound molecule and every product on the surface that is given. No path to it is given, so the molecule may be held more firmly than these values and rates suggest.", "r²SCAN+rVV10": 2.3, "rev-vdW-DF2": 3.3, "optB88-vdW": 1.5}], "agreement": {"margin": 1.0, "all methods": {"on_each_member's_sign": {"agree": 1, "disagree": 0, "too_close_to_tell": 2}, "on_each_pair's_order": {"agree": 2, "disagree": 0, "too_close_to_tell": 1}}, "rev-vdW-DF2 against r²SCAN+rVV10": {"on_each_member's_sign": {"agree": 1, "disagree": 0, "too_close_to_tell": 2}, "on_each_pair's_order": {"agree": 2, "disagree": 0, "too_close_to_tell": 1}, "mean_difference": 0.733, "mean_absolute_difference_as_percent_of_the_mean_size": null, "mean_absolute_difference_in_changes_between_members_as_percent_of_their_mean_size": 52.2}, "optB88-vdW against r²SCAN+rVV10": {"on_each_member's_sign": {"agree": 1, "disagree": 0, "too_close_to_tell": 2}, "on_each_pair's_order": {"agree": 2, "disagree": 0, "too_close_to_tell": 1}, "mean_difference": -0.267, "mean_absolute_difference_as_percent_of_the_mean_size": null, "mean_absolute_difference_in_changes_between_members_as_percent_of_their_mean_size": 34.8}}}, {"quantity": "the precursor's binding energy on the first clean surface less that on the second, in eV, which is negative where the first binds it more strongly", "methods_and_checks": ["Plane-wave PAW DFT, on periodic slabs. Learned potentials quenched any glass and proposed the poses and paths, and r²SCAN+rVV10 refined the lowest, so it gives the structures, bond lengths and charges. The other functionals' energies are single points on those structures, with hybrids only where the slab has a gap. A lower pose or path may exist, and only a few sorts of first reaction were searched. This method's transition states missed our check against measurements: r²SCAN+rVV10 put 18 of 19, mostly of small molecules on silicon and metals, lower against the gas than experiments do, and was off by 0.38 eV on average (76% of their mean size, or 3.7 decades in a rate at 250 °C), and rev-vdW-DF2 by 0.30 eV (59%). A second check judged r²SCAN+rVV10's mean errors by pass marks that we fixed beforehand. Its measurements are mostly of small molecules, and its desorptions mostly of weakly bound ones, near 200 K. The 55 free-energy barriers to desorption from metals were 22% off, mostly too high, which passes, but is no better than guessing one value for all (rev-vdW-DF2 was 30% off, mostly too low, and misses). Without Au and Ag r²SCAN+rVV10's error is 32%, which would miss. The 31 on bare oxides and graphite were 18% off, which passes (rev-vdW-DF2 was 29% off, and misses). The 20 prefactors of desorption were 1.5 decades off, mostly too high, which only just passes, but is no better than guessing one value for all. The 16 free-energy barriers to a first reaction on metals were 26% off, mostly too low, which misses (rev-vdW-DF2 was 26% off, mostly too low, and misses). The 14 free-energy barriers to a layer's decomposition on metals were 51% off, mostly too high, which misses, and is no better than guessing one value for all (rev-vdW-DF2 was 50% off, and misses). The worst was four times too high, in a perfect layer that left its fragments no free site, and 3 more layers gave no value. The 10 chances that a precursor reacts at a collision were 4.2 decades off, too high in 8, which misses, and is no better than guessing one value for all (rev-vdW-DF2 was 4.0 decades off, too high in 8, and misses). About half of those references are our estimates from the dose that saturates a face, whereas the calculation is for its best site. The 12 chances that H₂ or CH₄ reacts at a collision with a metal were 1.6 decades off, too high in 12, which passes (rev-vdW-DF2 was 1.0 decades off, too high in 10, and passes). The 43 full layers' densities were 27% off, which misses. On metals the outcome was right for 42 of 43 molecules that react on heating, and 18 of 27 that leave whole, which misses. Another 5 of its slowest cases hadn't ended. No rate was checked for a precursor of Mo, Ru or Hf, on a native oxide, or for any precursor on a layer. These are calculated steps on ideal slabs, and no forecast of whether or where a film grows, even where the methods agree. A rule that we built on such steps called 22 of 50 published cases of selective deposition rightly (44%), where always saying “no selectivity” gets 25."], "members": [{"member": "amorphous HfO₂ with 6.7 OH per nm²", "note": "Its binding on W(110) has these doubts. The search for poses also met a reacted state (WCl₅ → WCl₃* + Cl* + Cl*) at about -7.0 eV in r²SCAN+rVV10, below the bound molecule and every product on the surface that is given. No path to it is given, so the molecule may be held more firmly than these values and rates suggest. Its binding on HfO₂ has these doubts. The face has rearranged under the bound molecule, in that 1 of its Hf–O and 1 of its O–H bonds parted. The binding includes that, and no barrier to it was searched for.", "r²SCAN+rVV10": -3.08, "rev-vdW-DF2": -3.08, "optB88-vdW": -2.66}, {"member": "amorphous SiO₂ with 4.1 OH per nm²", "note": "Its binding on W(110) has these doubts. The search for poses also met a reacted state (WCl₅ → WCl₃* + Cl* + Cl*) at about -7.0 eV in r²SCAN+rVV10, below the bound molecule and every product on the surface that is given. No path to it is given, so the molecule may be held more firmly than these values and rates suggest.", "r²SCAN+rVV10": -4.97, "rev-vdW-DF2": -4.67, "optB88-vdW": -4.34}, {"member": "methylated amorphous SiO₂ (a model of SiOCH), with 2.8 Si–CH₃ and 1.4 OH per nm²", "note": "Its binding on W(110) has these doubts. The search for poses also met a reacted state (WCl₅ → WCl₃* + Cl* + Cl*) at about -7.0 eV in r²SCAN+rVV10, below the bound molecule and every product on the surface that is given. No path to it is given, so the molecule may be held more firmly than these values and rates suggest.", "r²SCAN+rVV10": -5.22, "rev-vdW-DF2": -4.9, "optB88-vdW": -4.53}]}]}